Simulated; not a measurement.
{"formula": "Ho2Si4CN6", "space_group": "P2_1/c", "property": "point defect", "of": {"defect": "Sm on Ho's site", "site": ["Ho", "4e", 0.1707, 0.0669, 0.9057]}, "method": {"name": "HSE06 supercell at one k-point, with the atoms held where r²SCAN left them after a search in PBEsol, and corrected for its size, with the 4f electrons of Sm held in the core, as many as Sm³⁺ has", "program": "VASP 6.6.1, with our DFT code for the band gap and the permittivities, and pydefect 0.10.1 for the correction", "known_error": "This sort of defect wasn't checked systematically, but donors' levels deeper than 0.1 eV were 0.3 eV from measured ones on average, and anion vacancies' 0.5 eV; any level at which the 4f shell of Sm gains or loses an electron is missing, and so is any charge that needs one; it binds localised holes less deeply than our study in r²SCAN, by up to 2 eV in the widest gaps."}, "notes": ["The 4f electrons of Sm are held in the core, so any band edge, level or trapping that they would bring is left out.", "An electron that might trap itself beside it wasn't sought. Only the nearest neighbours are listed, so longer bonds may be left out.", "The remaining notes are on the crystal's structure and ground state.", "Ho is calculated as trivalent, with its 4f electrons held in the core, so their moment and levels are left out. Its PAW file is pslibrary's, regenerated with an added f projector that was set by agreement with VASP.", "The gap in r²SCAN is usually too narrow, but the 4f levels that are left out, above all Pr's and Tb's, can really lie inside a wide gap, and make the real one narrower still."], "caution": "Some of these results are doubtful; see the notes after them.", "values": {"host_band_gap_eV": 4.42, "stable_charges": [0], "transition_levels": []}, "structure": {"cell": {"a": 5.901, "b": 9.9, "c": 11.839, "beta": 119.6}, "sites": [["Ho", "4e", 0.1552, 0.0877, 0.4175], ["Ho", "4e", 0.1707, 0.0669, 0.9057], ["Si", "4e", 0.1786, 0.2269, 0.6589], ["Si", "4e", 0.2974, 0.7046, 0.8234], ["Si", "4e", 0.3354, 0.7124, 0.5792], ["Si", "4e", 0.4957, 0.521, 0.2502], ["C", "4e", 0.475, 0.7089, 0.247], ["N", "4e", 0.0056, 0.2099, 0.0014], ["N", "4e", 0.021, 0.2388, 0.2466], ["N", "4e", 0.2023, 0.0532, 0.6362], ["N", "4e", 0.2561, 0.5348, 0.7769], ["N", "4e", 0.4409, 0.5445, 0.6009], ["N", "4e", 0.4598, 0.7126, 0.9902]], "relaxed_in": "r²SCAN", "starting_structure": "a calculated one from the Materials Project"}, "ground_state": {"method": "r²SCAN", "program": "our DFT code", "energy_above_hull_meV_per_atom": 0, "magnetic_order_without_4f_moments": "none"}, "notes_on_the_results": {"notes": ["Charges from +2 to −2 were calculated, in a supercell of 104 atoms whose images lie 11.5 Å apart. There, at one mean-value k-point, away from Γ, VASP relaxed 16 defect structures with PBEsol, and then, with r²SCAN, the best at each charge that the defect held. A relaxation stops, often at its first step in the second functional, once it is predicted to gain under 4 meV more in the first or 8 meV in the second, and that gain is counted. One that runs out of steps may have up to 50 meV left. The size correction (after Kumagai and Oba) uses a static permittivity of 14.0 to 18.9 by axis. Of two sites it is on the one that is lowest at a charge of 0, by 0.20 eV in PBEsol. Its other charges were started only there, and on another site its levels may differ.", "VASP then ran HSE06 on two of the defect's structures and on the perfect cell, with the atoms held. Those are the states that were stable in r²SCAN or might become so, and the hybrid hasn't tested any other charge. The valence-band top is the perfect cell's highest level, moved by r²SCAN's step from its k-point to the true top, and the gap of 4.4 eV is HSE06's by our DFT code. The 4f electrons of Ho are held in the core, so any band edge, level or trapping that they would bring is left out.", "The defect is neutral at every Fermi level, with no level found in the gap. No positive state was found to be stable in the gap (though the crossing (+1/0) lies only 0.01 eV inside the valence band). No negative state was found to be stable in the gap.", "Counting from the valence-band top, the study from r²SCAN's energies, in the same gap, has (+1/0) at 0.22 eV. That study's energy at a charge of +1 isn't plain r²SCAN's, whose self-interaction tends to spread a carrier. The trapped hole's energy is taken from its orbital, as calculated in the same structure without that carrier.", "At a charge of 0, it has 5 N at 2.39 to 2.62 Å, where Ho had 5 N at 2.31 to 2.53 Å.", "HSE06 often makes so wide a gap too narrow, by a few tenths of an eV or, in the widest, by over 2 eV, so levels may lie further from one edge or both than is given, and one just inside the true gap may be missed."]}, "run_times": {"this_property": ["Our DFT code, r²SCAN single point (52 atoms, 16 k-points): 12 s on 16 vCPUs (Intel Xeon).", "Our DFT code, HSE06 single point with band energies (52 atoms, 8 k-points, bands at 2 k-points): 5.1 min on 16 vCPUs (Intel Xeon).", "Our DFT code, r²SCAN single point with band energies (52 atoms, 45 k-points, bands at 4 k-points): 22 s on 16 vCPUs (Intel Xeon).", "Our DFT code, r²SCAN DFPT Γ-point phonons, permittivity and Born charges with their ground state (52 atoms, 16 k-points, 72-point k-mesh for the field's response in a reduced basis): 91 min on 16 vCPUs (Intel Xeon).", "pydefect, finite-size charge corrections, 20 runs: 2 to 6 s each on 4 vCPUs, summing to 64 s.", "Its runs, timed or not, include those on the perfect crystal, and the semilocal search for the defect's structures."]}}